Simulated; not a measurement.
{"formula": "BaTi5O11", "space_group": "P2_1/c", "property": "the electronic and static permittivities, Born charges and optical vibrations at Γ", "method": {"name": "the dielectric response, starting from the crystal as relaxed in r²SCAN0", "program": "our DFT code", "run_in": "r²SCAN0", "as_run": ["Our DFT code calculated the response to a field and the vibrations at Γ by perturbation theory in r²SCAN0, for the relaxed crystal. The force constants come from a coarser k-mesh than usual, and are corrected by the change that r²SCAN shows between the two."], "by_quantity": ["birefringence: r²SCAN0, of the electrons alone, at long wavelengths; in size", "refractive index: r²SCAN0, of the electrons alone, at long wavelengths"], "in_general": "Perturbation theory gives the electronic permittivity and, except in most magnets, the Born charges. Where it can't take the ground state's functional, another stands in. Harmonic vibrations give the ions' part. Against measurements, r²SCAN's electronic permittivity was typically 5% off (HSE06's 2%), at worst 31% high or 66% low, and the top frequency 3%. Across 120 crystals, r²SCAN's static permittivity was typically 4% off below 20, and 21% above. Our DFT code gives the electrons' response and force constants. A repeat uses VASP. Our own scripts take slopes where runs give only forces or Berry phases, impose symmetry and sum rules, find the modes, and apply Gonze and Lee's formulas."}, "notes": ["Our DFT code calculated the response to a field and the vibrations at Γ by perturbation theory in r²SCAN0, for the relaxed crystal. The force constants come from a coarser k-mesh than usual, and are corrected by the change that r²SCAN shows between the two."], "structure": {"cell": {"a": 7.495, "b": 13.997, "c": 9.887, "beta": 130.26}, "sites": [["Ba", "4e", 0.0345, 0.0819, 0.2354], ["Ti", "4e", 0.026, 0.6618, 0.6568], ["Ti", "4e", 0.2391, 0.1751, 0.6898], ["Ti", "4e", 0.2959, 0.6616, 0.0517], ["Ti", "4e", 0.4755, 0.5094, 0.731], ["Ti", "4e", 0.4887, 0.174, 0.0699], ["O", "4e", 0.0206, 0.6044, 0.8403], ["O", "4e", 0.0139, 0.7472, 0.007], ["O", "4e", 0.2113, 0.5719, 0.6712], ["O", "4e", 0.2334, 0.2391, 0.8707], ["O", "4e", 0.2472, 0.0872, 0.0251], ["O", "4e", 0.2682, 0.7408, 0.875], ["O", "4e", 0.2815, 0.0833, 0.5847], ["O", "4e", 0.301, 0.5911, 0.2291], ["O", "4e", 0.4787, 0.2409, 0.2422], ["O", "4e", 0.497, 0.0986, 0.9106], ["O", "4e", 0.5058, 0.5745, 0.1072]], "relaxed_in": "r²SCAN0", "starting_structure": "a measured one from the Crystallography Open Database"}, "values": {"electronic_permittivity": 4.62, "static_permittivity": 41.1, "refractive_index": 2.149, "birefringence": 0.065, "lowest_optical_vibration_at_Γ_in_cm⁻¹": 59, "highest_vibration_at_Γ_without_the_longitudinal_shift_in_cm⁻¹": 883, "highest_vibration_at_Γ_with_the_longitudinal_shift_in_cm⁻¹": 910}, "notes_on_the_results": {"notes": ["Electronic permittivity ε∞, with the ions held: 4.63 along b, and from 4.47 to 4.75 in the plane of a and c, with a mean of 4.62. Well below the gap and above the vibrations, the mean gives a refractive index of 2.149, and the birefringence is 0.065.", "Born charges in e, as means over directions, with their range over an element's sites: Ba +2.93, Ti +5.16 to +5.88, O −2.99 to −2.54.", "Static permittivity, with the ions free and the cell held: 39.8 along b, and from 34.4 to 49.3 in the plane of a and c, with a mean of 41.1. Of the 36.5 that the ions add to the mean, 3.54 comes from the vibration at 175 cm⁻¹ (kinetic energy 49% O and 48% Ti) and 2.96 from that at 238 cm⁻¹ (57% O and 42% Ti). The lowest vibration that adds 0.1 or more is at 82 cm⁻¹ (80% Ba and 14% Ti), and adds 0.22. The polar vibrations' mean frequency, weighted by what each adds and taken over inverse squares, is 182 cm⁻¹.", "Optical vibrations at Γ, without the longitudinal shift, run from 59 to 883 cm⁻¹, and number 201. The lowest one's kinetic energy is 56% Ba, 32% Ti and 12% O, and the highest one's 79% O and 21% Ti. With the field that a long polar wave brings, the highest frequency in any direction is 910 cm⁻¹."]}, "run_times": {"this_calculation": ["Our DFT code, r²SCAN0 DFPT Γ-point phonons with their ground state (68 atoms, 6 k-points): 5.7 h on 32 vCPUs (AMD EPYC).", "Our DFT code, r²SCAN DFPT Γ-point phonons with their ground state, 2 runs (68 atoms): 3.1 min (6 k-points) and 6.9 min (12 k-points) on 16 vCPUs (AMD EPYC).", "Our DFT code, r²SCAN0 single point (68 atoms, 4 k-points): 54 s on 16 vCPUs (AMD EPYC).", "Our DFT code, r²SCAN0 DFPT permittivity and Born charges with their ground state (68 atoms, 4 k-points): 15 min on 32 vCPUs (AMD EPYC).", "Together these used 192 vCPU-hours."]}}